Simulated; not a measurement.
{"formula": "Ba2NdAlO5", "space_group": "P2_1", "property": "band gap", "method": {"name": "HSE06, without phonons or spin–orbit coupling", "program": "our DFT code"}, "notes": ["Real 4f levels can lie within the gap, and absorb light below it.", "Coordinates of k are in the reciprocal axes of the conventional cell.", "The remaining notes are on the crystal's structure and ground state.", "Nd is calculated as trivalent, with its 4f electrons held in the core, so their moment and levels are left out. Its PAW file is pslibrary's, regenerated with an added f projector that was set by agreement with VASP."], "values": {"band_gap_eV": 5.31, "gap_type": "indirect, but nearly direct", "valence_top_at": "zone-boundary point k = (0, 0, 0.5)", "conduction_bottom_at": "Γ", "least_direct_gap_eV": 5.33, "least_direct_gap_at": "Γ"}, "structure": {"cell": {"a": 7.371, "b": 6.145, "c": 7.567, "beta": 118.19}, "sites": [["Ba", "2a", 0.1379, 0, 0.3967], ["Ba", "2a", 0.2984, 0.5027, 0.1448], ["Nd", "2a", 0.4048, 0.4981, 0.6703], ["Al", "2a", 0.17, 0.9837, 0.8349], ["O", "2a", 0.0904, 0.5221, 0.3501], ["O", "2a", 0.2193, 0.016, 0.0862], ["O", "2a", 0.2305, 0.7143, 0.7981], ["O", "2a", 0.3156, 0.1716, 0.7759], ["O", "2a", 0.4988, 0.7655, 0.5144]], "relaxed_in": "r²SCAN", "starting_structure": "a calculated one from the Materials Project"}, "ground_state": {"method": "r²SCAN", "program": "our DFT code", "energy_above_hull_meV_per_atom": 14, "band_gap_eV": 4.46, "magnetic_order_without_4f_moments": "none"}, "notes_on_the_results": {"on_the_method": {"known_error": "In our tests on crystals other than halides to which it gave 4 to 6 eV, HSE06 missed 14 measured band gaps by 0.4 eV on average, nearly always too narrow, and 28 edges of absorption by as much, either way."}}, "run_times": {"this_property": ["Our DFT code, HSE06 single point with band energies (18 atoms, 3×3×3 k-mesh, bands at 10 k-points): 3.5 min on 16 vCPUs (AMD EPYC)."]}}